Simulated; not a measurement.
{"formula": "Ag3AsO4", "space_group": "P-43n", "property": "surface energy and work function", "of": {"face": "(1 0 0)", "termination": "half a plane of Ag, with 2 O at 0.55 Å beneath it as cut"}, "method": {"name": "r²SCAN on a slab", "program": "dft", "known_error": "In our r²SCAN tests, work functions were 0.2 eV too low on average and up to 0.7 (37 faces of 16 crystals), and five elements' mean surface energies within 21% of measurement; compounds' are untested."}, "notes": ["The surface stress is rough: in our test on one face of a metal, it went from 0.8 to 1.9 N/m with the mesh and the thickness.", "The cut leaves half of one plane on each side, and a face that ends in a whole plane can have very different values.", "The cut breaks 15.9 Ag–O (2.37 Å) and 2.7 Ag–Ag (3.07 Å) bonds per nm², for the two new faces together.", "The slab is bare and stoichiometric. A learned potential (PET-OMat) chose its cut and starting positions, from which r²SCAN relaxed it. A reconstruction may have been missed, and no other thickness was tried.", "The remaining notes are on the crystal's structure and ground state.", "A real form can lie above another if it is made at high pressure or temperature. DFT can also misrank two forms, as r²SCAN puts rutile above anatase, and hcp Co above bcc.", "r²SCAN puts Cu's and Ag's filled d levels too high, so such a compound's gap is typically 0.8 to 1.5 eV too narrow, and can close."], "caution": "Some of these results are doubtful; see the notes after them.", "structure": {"cell": {"a": 6.139}, "sites": [["Ag", "6c", 0.25, 0.5, 0], ["As", "2a", 0, 0, 0], ["O", "8e", 0.1601, 0.1601, 0.1601]], "relaxed_in": "r²SCAN", "starting_structure": "a calculated one from the Materials Project", "slab": {"atoms": 64, "thickness_A": 12.3, "surface_cell": {"a": 8.68, "b": 8.68, "gamma": 90.0}}}, "values": {"surface_energy_J_per_m2": 0.46, "work_function_eV": null, "tensile_surface_stress_averaged_over_directions_N_per_m": 1.4, "outer_atoms_move_out_from_slab_middle_A": {"Ag": -0.58}}, "ground_state": {"method": "r²SCAN", "program": "dft", "energy_above_hull_meV_per_atom": 9, "magnetic_order": "none"}, "notes_on_the_results": {"notes": ["The crystal has next to no gap, but the slab has one of 0.68 eV, and its Fermi level is taken at the middle of that. So its levels are unreliable, and aren't given as values.", "The remaining notes are on the crystal's structure and ground state.", "The crystal lies 9 meV per atom above another structure of this formula, one built by analogy with a form of Ag₃VO₄, in space group C2/c."]}, "run_times": {"this_property": ["The learned potential PET-OMat, first guess at the structure, which DFT may not use (16 atoms): 10 s on 4 vCPUs (AMD EPYC).", "The learned potential PET-OMat, screening and relaxations of candidate slabs, 3 runs (at most 112 atoms): from 2.4 min (1 face) to 6.8 min (8 faces) on 16 vCPUs (Intel Xeon), summing to 12 min.", "r²SCAN relaxation in a fixed cell, 3 runs (cell with vacuum): from 17 min (80 atoms, 20 k-points, 5 steps) to 38 min (48 atoms, 30 k-points, 9 steps) on 16 vCPUs (AMD EPYC), summing to 75 min.", "r²SCAN single point, 6 runs: from 35 s (32 atoms, 539 k-points) to 7.3 min (80 atoms, 42 k-points, cell with vacuum) on 16 vCPUs (AMD EPYC), summing to 18 min.", "r²SCAN single point with band energies, 2 runs (cell with vacuum): 5.1 min (64 atoms, 49 k-points, bands at 11 k-points) and 13 min (80 atoms, 42 k-points, bands at 14 k-points) on 16 vCPUs (AMD EPYC).", "Together these used 33 vCPU-hours.", "These runs were for 3 cuts of its faces together."]}}